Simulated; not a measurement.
{"formula": "ZrTi2Pd3", "space_group": "P4/mmm", "property": "magnetocrystalline anisotropy and orbital moments", "method": {"name": "r²SCAN with spin–orbit coupling, in the projected form, by second variation, summed by tetrahedra", "program": "dft", "known_error": "On 20 ferromagnetic metals in our tests, given their measured structures and orders, it had the measured easy direction for 16 and the anisotropy constant within a factor of two for 10, but another order can reverse its sign. r²SCAN has no unique form for spins that can tilt. On 60 random magnets with small cells, in the DFT code but with smearing, older PAW data and coarser k-meshes, the spin–orbit part in its multicollinear form, which we trust less, differed from the projected form's by a median of 21%, and had the other sign for 6. In the projected form, second variation came within 10% of self-consistent runs for 56 of the 58 of those that had both."}, "notes": ["The anisotropy is for 0 K, and includes the dipolar energy. We haven't tested the orbital moments against measurements.", "The remaining notes are on the crystal's structure and ground state.", "r²SCAN can give a metal moments that are too large, or that the real one lacks, and can choose the wrong order."], "values": {"anisotropy_constant_MJ_per_m3": 0.053, "anisotropy_energy_meV_per_magnetic_atom": 0.016, "easy_axis": "c", "direction_is_clear_of_the_k_point_error": false, "orbital_moments_μB": {"spins along c": {"Ti": -0.005}, "spins along a": {"Ti": 0.0}}}, "structure": {"cell": {"a": 2.904, "c": 11.606}, "sites": [["Zr", "1a", 0, 0, 0], ["Ti", "2g", 0, 0, 0.3385], ["Pd", "1d", 0.5, 0.5, 0.5], ["Pd", "2h", 0.5, 0.5, 0.182]], "relaxed_in": "r²SCAN", "starting_structure": "a calculated one from the Alexandria database"}, "ground_state": {"method": "r²SCAN", "program": "dft", "energy_above_hull_meV_per_atom": 84, "magnetic_order": "antiferromagnetic"}, "notes_on_the_results": {"notes": ["In the calculated order, spins are parallel out to 2.90 Å, and opposed in all of the Ti–Ti pairs at 3.75 Å and in none at 4.11 Å. The real crystal's pattern can be another.", "Spin–orbit coupling is added to the collinear state by second variation. In r²SCAN the spin moments within atomic spheres are Ti ±0.65 μB.", "The easy axis comes out as c. Spins at right angles to it, along a, cost 0.0163 meV per magnetic atom more, so K = 0.053 MJ/m³, to within about 0.031 from the k-points and how they are summed. K is too near its error, so which direction is easier isn't settled.", "In meV per magnetic atom, the energy along a less that along c is made of +0.0230 from spin–orbit coupling in second variation with smearing, +0.0036 from removing the smearing and −0.0103 from the dipolar fields between the atoms (without a sample's shape). Half the change in each element's spin–orbit energy is Zr +0.0004, Ti −0.0006, Pd +0.0218. That splits what two elements cause together equally between them, and would add up to the first part if second order were exact.", "Orbital moments are means over a site's atoms, projected on orthogonalised (Löwdin) atomic orbitals, in second variation, and positive where parallel to the atom's spin.", "The dipolar part is summed over the spin density of the run without spin–orbit coupling. It leaves out each atom's field on itself, taking an atom to be all the points that lie nearest to it. With touching spheres as the atoms, it would be −0.0108 meV per magnetic atom, in place of −0.0103.", "In its projected form, r²SCAN sees the spin density only along the direction that is being tested, so a tilt of the spins away from that direction has no exchange field.", "The finest k-mesh has 3,200 points. The directions' energies are summed on it by tetrahedra, which have no smearing but converge more slowly with the k-mesh. The density, the spin and orbital moments and the elements' shares have a Gaussian smearing of 0.1 eV. The PAW data and the cutoff, of 429 eV, are the defaults of the DFT code."]}, "run_times": {"this_property": ["r²SCAN single point (6 atoms, 400 k-points, spin-polarised): 11 s on 4 vCPUs (Intel Xeon).", "NumPy and SciPy, dipolar sum over the spin density: 2 s on 4 vCPUs (Intel Xeon).", "r²SCAN single point with force-theorem magnetic anisotropy, continued from the converged state (6 atoms, 400 k-points, 3,200-point k-mesh for the non-self-consistent bands, spin-polarised): 1.7 min on 4 vCPUs (Intel Xeon).", "Together these used 7.5 vCPU-minutes."]}}